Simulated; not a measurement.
{"defect": "interstitial H", "place": "0.9 Å into the amorphous In₂O₃ from interface 1, amorphous In₂O₃ under amorphous HfO₂", "stack": "amorphous HfO₂ on amorphous In₂O₃", "series": ["interstitial H in a stack of amorphous HfO₂ on amorphous In₂O₃, by its depth at interface 1, amorphous In₂O₃ under amorphous HfO₂"], "model": "The clean cell has 250 atoms and is 11.0 × 11.0 Å in the plane. It repeats 14 Å of amorphous In₂O₃ and 12 Å of amorphous HfO₂, with no vacuum. The periodic stack has 14 Å of amorphous In₂O₃ and 12 Å of amorphous HfO₂, with two abrupt interfaces and no hydrogen. Both glasses were melted and quenched together, with walls to keep their cations from mixing, on the learned potential NEP89, and then annealed on the learned potential PET-MAD, while a restraint kept the layers from polarising along the normal. This one was chosen from 8 that r²SCAN relaxed, by their energies, gaps, built-in fields and odd coordinations. r²SCAN aged it by keeping whichever of 420 local disturbances lowered it without ordering the glass further, and relaxed its atoms and its period at a fixed area. It is one model of many possible local structures.", "method": "Plane-wave PAW DFT in our DFT code, with waves that fade out about a cutoff of 510 eV and end at 561, the one k-point (¼, ¼, ¼) and 0.01 eV of Gaussian smearing. The meta-GGA r²SCAN and the screened hybrid HSE06 each relaxed all the atoms, at a fixed lattice. The learned potential PET-MAD, which knows no charge, relaxed 74 starts near this site and proposed 30 forms. Rough neutral single points, and then the relaxed states' orbitals, suggested which charges could be stable with the Fermi level between about -0.3 and 3.6 eV on HSE06's scale below. No charge past ±4 was tried, nor past ±2 in a cell that differs from the clean one only by an O atom or an added H. r²SCAN relaxed the likeliest forms, and some that were built by rule, with the charge +1, 0 or −1. In each charge that it held, it also relaxed any new form among the lowest two that another learned potential found from those forms and 32 or more distortions. That search had two rounds, whose starts and forms are counted together, repeats included. The second had more and other distortions, and handed up to twice as many forms to r²SCAN. HSE06 relaxed the lowest of them and further starts, with the charge +1, 0 or −1. Each charge's lowest state was then solved again, in every functional, with a free spin and a search for lower electronic states. A charge counts only if it stays at the defect. Its periodic images are removed by this study's own solution of Komsa and Pasquarello's model, with a Gaussian charge and a fitted dipole between layers of calculated permittivity, lined up at the far atoms. As a check, HSE06 relaxed each state again in a cell of twice the area, without that search. A layer's band edges are calculated apart, in the same functional on a k-mesh, and lined up by the potential at its inner atoms. They are the bulk material's, and lack a thin layer's confinement, though a monolayer's are those of the lone sheet. A crystal's have r²SCAN's shift from spin–orbit coupling, which nothing else has, and a glass's lie in the tails of its bands. No energy has vibrations or temperature.", "known_errors": "Against 10 measured levels of dangling bonds at Si and SiC under SiO₂, HSE06 was 0.58 eV off on average (28% of the gap). That failed our check, as it did no better between like cases than predicting no change. On Si its +1/0 levels were on average 0.31 eV too low (28%), and its 0/−1 levels 0.13 eV too high (12%). On SiC those of a C adatom over a second-layer C, which may not be the measured centre, were 2.01 eV too high (62%). Against 46 measured levels of main-group defects in bulk crystals, placed in the middle of such stacks' channels, HSE06 gave a value for 43, and was 0.13 eV off on average (7% of the gap). That missed our marks, but beat predicting no change between like cases. Against 24 measured levels of transition metals placed likewise, HSE06 was 0.18 eV off on average (13% of the gap). That passed our check. Against 9 measured levels in insulators, which are less surely assigned, HSE06 gave a value for 7, and was 0.54 eV off on average (8% of the insulator's calculated gap), mostly too low. That missed our marks, but beat predicting no change between like cases. Against 36 measured valence offsets at insulators, HSE06 was 0.73 eV off on average (36% of their size), mostly too low. That missed our marks, but beat predicting no change between like cases. HSE06's isotropic hyperfine couplings were a median of 22% from 9 measured ones. That missed our marks, but beat predicting no change between like cases. A 4×4 k-mesh moved r²SCAN's formation energies of seven defects by up to 0.03 eV (about 1%) in a stack on Si that is 12 Å wide, and a Si vacancy's by 0.18 eV (about 5%) in one of 11 Å. The search for forms had one round unless the method says two, and it can miss a lower one, above all in a glass. After one round, a harder search put some charge over 0.1 eV lower in r²SCAN in 18 of 70 random defects, by 0.55 eV on average (19% of those formation energies) and up to 1.3. After two, a third round did so in 8 of 50 others, by 0.47 eV on average (23% of those formation energies) and up to 1.0. A state with fewer than two unpaired electrons had our DFT code's light search for lower electronic states, and its standard one lowered none of 180 such states. In 139 defects, VASP's r²SCAN levels on the same structures differed by 0.02 eV on average (0.8% of the first layer's HSE06 gap).", "notes": ["In charge +1 the atoms ended in different forms in HSE06 and r²SCAN, so part of their difference is one of structure.", "In charge −1 it lies 4.0 Å into the amorphous In₂O₃ from interface 1, amorphous In₂O₃ under amorphous HfO₂.", "At a level outside the gap of amorphous In₂O₃, one of the two charges would in time give its carrier to those bands. It stays at the defect here, since this thin cell's gap is wider or its own atoms hold it.", "In the cell of twice the area, the stack rearranged far from the defect in charge −1, so that gives no check."], "conventions": "Edges, levels and orbitals count from each functional's own valence edge of amorphous In₂O₃, where that layer comes nearest to the defect. A formation energy has the Fermi level there, and exchanges atoms with H₂ molecules. Atoms keep their numbers in the clean stack. The near atoms' places count from the defect's centre, with z across the layers. Each is at its periodic image nearest that, so a bond may cross the cell's edge. An IAO charge is an atom's charge in our DFT code's intrinsic atomic orbitals. A distortion includes any shift of whole layers against each other, which so small a cell can exaggerate.", "band_edges_eV": {"HSE06": {"amorphous In₂O₃": {"valence": 0.0, "conduction": 2.04}, "amorphous HfO₂": {"valence": -0.28, "conduction": 5.27}}, "HISS": {"amorphous In₂O₃": {"valence": 0.0, "conduction": 2.96}, "amorphous HfO₂": {"valence": -0.31, "conduction": 6.05}}, "TASK": {"amorphous In₂O₃": {"valence": 0.0, "conduction": 2.02}, "amorphous HfO₂": {"valence": -0.28, "conduction": 5.03}}, "r²SCAN": {"amorphous In₂O₃": {"valence": 0.0, "conduction": 1.12}, "amorphous HfO₂": {"valence": -0.28, "conduction": 4.16}}}, "lowest held charges as the Fermi level rises through the gap of amorphous In₂O₃": {"HSE06": ["+1"], "HISS": ["+1"], "TASK": ["+1"], "r²SCAN": ["+1"]}, "charge_transition_levels": [{"charges": "+1/−1", "eV": {"HSE06": 3.7, "HISS": 4.28, "TASK": 3.0, "r²SCAN": 2.82}, "against amorphous In₂O₃": {"over the conduction edge": ["HSE06", "HISS", "TASK", "r²SCAN"]}, "in_HSE06": {"both_charges_can_be_the_lowest": true, "note": "The two charges differ in their bonds, so the distortion and any relaxation energy include that rebonding, which may have a barrier.", "from the edges of amorphous In₂O₃, eV": {"over_valence": 3.7, "under_conduction": -1.67}, "from the edges of amorphous HfO₂, eV": {"over_valence": 3.98, "under_conduction": 1.57}}}], "charge_states": [{"charge": "+1", "formation_energy_eV": {"HSE06": -3.51, "HISS": -4.16, "r²SCAN": -2.53}, "in_HSE06": {"net_spin_moment_mu_B": 0, "atoms": [{"atom": "H251", "bonds_angstrom": {"O202": 0.97}, "iao_charge": 0.39}, {"atom": "In2", "bonds_angstrom": {"O54": 2.103, "O67": 2.124, "O223": 2.14, "O73": 2.253, "O122": 2.334, "O216": 2.334}, "iao_charge": 1.26, "iao_charge_in_the_clean_stack": 1.25}, {"atom": "O79", "bonds_angstrom": {"In8": 2.095, "In48": 2.113, "In4": 2.151}, "bond_angles_degrees": [99.1, 103.8, 128.6], "iao_charge": -0.82, "iao_charge_in_the_clean_stack": -0.79}, {"atom": "In8", "bonds_angstrom": {"O57": 2.076, "O79": 2.095, "O112": 2.183, "O96": 2.31, "O64": 2.314}, "iao_charge": 1.23, "iao_charge_in_the_clean_stack": 1.21}, {"atom": "O115", "bonds_angstrom": {"In18": 2.151, "In7": 2.233, "In1": 2.26}, "bond_angles_degrees": [94.3, 114.2, 134.7], "iao_charge": -0.81, "iao_charge_in_the_clean_stack": -0.81}, {"atom": "O239", "bonds_angstrom": {"In11": 2.059, "In5": 2.122, "In44": 2.148}, "bond_angles_degrees": [95.1, 119.5, 122.3], "iao_charge": -0.84, "iao_charge_in_the_clean_stack": -0.82}, {"atom": "In46", "bonds_angstrom": {"O120": 2.05, "O97": 2.062, "O57": 2.108, "O226": 2.117, "O64": 2.117}, "iao_charge": 1.24, "iao_charge_in_the_clean_stack": 1.23}, {"atom": "O225", "bonds_angstrom": {"In21": 2.11, "In17": 2.202, "In1": 2.296, "In38": 2.402}, "bond_angles_degrees": [85.3, 88.4, 92.7, 111.6, 122.4, 157.0], "iao_charge": -0.83, "iao_charge_in_the_clean_stack": -0.82}], "new_bonds_angstrom": {"In2–O216": 2.33, "In8–O64": 2.31, "In17–O57": 2.49, "In38–O225": 2.4, "O202–H251": 0.97}, "broken_bonds_angstrom": {"In2–O79": 3.01, "In8–O115": 2.54, "In8–O239": 3.14, "In46–O225": 3.34}, "largest_move_of_a_host_atom_angstrom": {"within 5 Å": 0.24, "beyond": 0.67}, "included_correction_for_periodic_images_eV": 0.0, "near_atoms_angstrom": {"H251": [0.0, 0.0, 0.0], "O202": [0.42, -0.53, -0.69], "O116": [0.9, 1.51, 0.9], "O68": [0.61, -1.52, 1.84], "In18": [2.16, 0.86, -0.81], "O89": [-1.69, 1.84, -0.13], "In5": [-0.82, -0.99, -2.35], "In24": [0.96, -2.65, -0.04], "Hf153": [1.68, 0.35, 2.42], "O191": [-2.62, -0.75, 1.34], "Hf142": [-0.83, 2.48, 1.57], "O60": [2.96, -0.3, 0.79], "O231": [-0.35, 0.75, 3.03], "O173": [-2.75, -0.62, -1.85], "In38": [-3.34, 0.61, -0.16], "Hf145": [-1.36, -1.19, 2.94], "O239": [0.16, 0.52, -3.48], "O112": [1.64, 2.52, -1.96], "In44": [-0.22, 2.58, -3.04], "O115": [3.11, 0.1, -2.59], "In7": [2.36, -1.9, -3.23], "In21": [-2.54, 3.59, -1.26], "O225": [-4.34, 2.48, -1.3], "In8": [2.74, 2.27, -3.84], "In11": [-0.27, -0.32, -5.32], "In1": [5.14, 0.95, -2.08], "O96": [0.89, 3.42, -4.62], "O57": [4.41, 2.78, -2.71], "In17": [4.98, 3.62, -0.44], "O79": [3.54, 1.38, -5.55], "O223": [0.37, 0.69, -7.02], "O64": [3.52, 4.24, -4.77], "In4": [5.03, -0.17, -5.68], "O120": [5.31, 5.29, -1.84], "O97": [-4.79, 3.23, -5.14], "In46": [5.33, 4.4, -3.68], "In2": [1.82, 1.96, -7.95], "In48": [4.48, 3.06, -6.4], "O226": [-4.77, -5.09, -4.87], "O73": [0.01, 3.31, -7.86], "O67": [2.89, 3.75, -7.57], "O54": [1.92, 0.23, -9.14], "O122": [4.1, 1.68, -8.34], "O216": [1.89, 2.88, -10.09]}}, "change of HSE06's formation energy in a cell of twice the area, eV": 0.11, "higher_forms_without_the_electronic_search": {"HSE06": [{"eV_higher": 0.05, "net_spin_moment_mu_B": 0, "new_bonds_angstrom": {"In2–O216": 2.31, "In8–O64": 2.28, "In13–O174": 2.28, "In17–O57": 2.35, "In38–O225": 2.31, "In48–O122": 2.36, "O89–H251": 0.99}, "broken_bonds_angstrom": {"In2–O79": 3.07, "In8–O115": 2.53, "In8–O239": 3.1, "In17–O126": 2.76, "In21–O89": 2.67, "In24–O174": 2.86, "In46–O225": 3.46, "O129–Hf147": 3.13}}], "r²SCAN": [{"eV_higher": 0.31, "net_spin_moment_mu_B": 0, "new_bonds_angstrom": {"In13–O174": 2.3, "O116–H251": 1.02}, "broken_bonds_angstrom": {"In13–O90": 2.66}}, {"eV_higher": 0.74, "net_spin_moment_mu_B": 0, "new_bonds_angstrom": {"In13–O174": 2.27, "In29–O107": 2.22, "O112–H251": 0.99}, "broken_bonds_angstrom": {"In7–O61": 2.64, "In12–O87": 3.1, "In13–O90": 2.66, "In29–O112": 3.01}}, {"eV_higher": 0.83, "net_spin_moment_mu_B": 0, "new_bonds_angstrom": {"O130–H251": 0.98}}, {"eV_higher": 1.03, "net_spin_moment_mu_B": 0, "new_bonds_angstrom": {"O130–H251": 0.99}}]}}, {"charge": "−1", "formation_energy_eV": {"HSE06": 3.9, "HISS": 4.4, "r²SCAN": 3.1}, "in_HSE06": {"net_spin_moment_mu_B": 0, "atoms": [{"atom": "H251", "bonds_angstrom": {"In5": 1.944, "In44": 1.994}, "bond_angles_degrees": [148.1], "iao_charge": -0.2}, {"atom": "In5", "bonds_angstrom": {"H251": 1.944, "O202": 2.037, "O173": 2.051, "O61": 2.064, "O128": 2.265}, "iao_charge": 1.1, "iao_charge_in_the_clean_stack": 1.2}, {"atom": "O239", "bonds_angstrom": {"In11": 2.099, "In8": 2.113, "In7": 2.204}, "bond_angles_degrees": [107.4, 116.7, 127.2], "iao_charge": -0.83, "iao_charge_in_the_clean_stack": -0.82}, {"atom": "In8", "bonds_angstrom": {"O57": 2.01, "O239": 2.113, "O96": 2.157, "O79": 2.166, "O112": 2.299}, "iao_charge": 1.21, "iao_charge_in_the_clean_stack": 1.21}, {"atom": "O115", "bonds_angstrom": {"In1": 2.182, "In13": 2.21, "In18": 2.222, "In7": 2.298}, "bond_angles_degrees": [93.5, 99.9, 100.6, 102.6, 104.0, 145.4], "iao_charge": -0.83, "iao_charge_in_the_clean_stack": -0.81}, {"atom": "In24", "bonds_angstrom": {"O107": 2.067, "O84": 2.091, "O202": 2.118, "O68": 2.194, "O174": 2.29}, "iao_charge": 1.21, "iao_charge_in_the_clean_stack": 1.22}, {"atom": "O61", "bonds_angstrom": {"In5": 2.064, "In12": 2.206, "In7": 2.3}, "bond_angles_degrees": [96.7, 120.9, 142.2], "iao_charge": -0.84, "iao_charge_in_the_clean_stack": -0.83}, {"atom": "In44", "bonds_angstrom": {"H251": 1.994, "O104": 2.02, "O130": 2.108, "O112": 2.114, "O96": 2.125}, "iao_charge": 1.16, "iao_charge_in_the_clean_stack": 1.23}], "new_bonds_angstrom": {"In5–H251": 1.94, "In7–O239": 2.2, "In13–O115": 2.21, "In44–H251": 1.99}, "broken_bonds_angstrom": {"In5–O239": 2.86, "In8–O115": 3.25, "In24–O61": 2.78, "In44–O239": 3.26}, "largest_move_of_a_host_atom_angstrom": {"within 5 Å": 1.28, "beyond": 0.4}, "localised_orbitals": [{"eV": 0.32, "spin": "both", "filling": 1.0, "share_on_the_near_atoms": 0.75, "largest_shares": {"H251": 0.22, "O104": 0.16, "O239": 0.12, "O202": 0.06}}], "included_correction_for_periodic_images_eV": 0.03, "near_atoms_angstrom": {"O202": [0.5, -0.73, -0.76], "O116": [0.87, 1.68, 0.86], "In18": [2.05, 0.68, -0.84], "O68": [0.6, -1.43, 1.95], "O89": [-1.9, 1.92, -0.15], "In5": [-0.72, -1.15, -2.34], "In24": [0.9, -2.61, 0.13], "Hf153": [1.64, 0.46, 2.35], "O191": [-2.61, -0.81, 1.39], "O60": [2.97, -0.25, 0.81], "In38": [-3.09, 0.3, -0.25], "Hf142": [-0.91, 2.56, 1.54], "O231": [-0.4, 0.85, 3.0], "H251": [-0.78, 0.63, -3.12], "O173": [-2.7, -0.96, -1.83], "O112": [1.52, 2.31, -1.99], "Hf145": [-1.38, -1.17, 2.98], "O61": [0.33, -2.91, -2.57], "O84": [2.58, -2.7, -1.12], "In44": [-0.34, 2.57, -2.96], "O239": [1.44, -0.02, -3.83], "O115": [3.56, -0.45, -2.01], "O107": [-0.52, -4.11, -0.05], "O130": [-0.55, 4.04, -1.46], "In7": [2.31, -1.95, -3.23], "In13": [4.2, -1.65, -0.27], "O174": [2.33, -3.64, 1.59], "O104": [-2.35, 2.64, -3.15], "O128": [-1.59, -1.86, -4.31], "In8": [2.44, 1.83, -4.04], "In11": [-0.09, -0.43, -5.21], "In12": [-0.59, -4.85, -2.06], "In1": [5.16, 1.03, -2.09], "O96": [0.83, 3.15, -4.63], "O57": [4.19, 2.39, -3.23], "O79": [3.46, 1.33, -5.89]}}, "higher_forms_without_the_electronic_search": {"HSE06": [{"eV_higher": 0.28, "net_spin_moment_mu_B": 0, "new_bonds_angstrom": {"In3–O173": 2.42, "In5–H251": 1.96, "In38–H251": 1.9, "In51–O61": 2.35}, "broken_bonds_angstrom": {"In3–O185": 2.65, "In5–O239": 2.86, "In24–O61": 3.1, "In34–O86": 2.87, "In51–O83": 2.77}}], "r²SCAN": [{"eV_higher": 0.12, "net_spin_moment_mu_B": 0, "new_bonds_angstrom": {"In3–O173": 2.39, "In5–H251": 1.96, "In34–O64": 2.48, "In38–H251": 1.9, "In51–O61": 2.35}, "broken_bonds_angstrom": {"In5–O239": 2.8, "In24–O61": 3.09, "In34–O86": 2.86, "In51–O83": 2.77}}, {"eV_higher": 0.15, "net_spin_moment_mu_B": 0, "new_bonds_angstrom": {"In3–O173": 2.46, "In5–H251": 1.93, "In38–H251": 1.94}, "broken_bonds_angstrom": {"In5–O239": 2.78, "In34–O86": 2.75}}, {"eV_higher": 0.66, "net_spin_moment_mu_B": 0, "new_bonds_angstrom": {"In12–H251": 1.93, "In13–O174": 2.23, "O107–Hf145": 2.11, "Hf139–H251": 2.1}, "broken_bonds_angstrom": {"In7–O61": 2.97, "In12–O107": 3.9, "In13–O90": 2.86}}, {"eV_higher": 1.46, "net_spin_moment_mu_B": 0, "new_bonds_angstrom": {"In13–O174": 2.32, "In29–H251": 1.79, "Hf139–O250": 2.38, "Hf142–H251": 1.92}, "broken_bonds_angstrom": {"O129–Hf131": 2.95, "Hf142–O231": 2.87}}]}}], "charges_tried_and_not_held": {"HSE06": {"0": "an electron lay in the stack's own empty states, wholly or in part"}, "r²SCAN": {"0": "an electron lay in the stack's own empty states, wholly or in part"}}, "agreement_of_the_functionals": {"formation_energies_of_one_sign": "2 of 2"}, "run_times": ["r²SCAN relaxation in our DFT code, 26 runs (250 to 251 atoms): 114 to 1,087 s each on 16 vCPUs (AMD EPYC, Intel Xeon, Intel Xeon 6975P-C).", "search of the defect's forms with the learned potential PET-MAD, 2 runs (251 atoms): 318 to 346 s each on 16 vCPUs (Intel Xeon).", "r²SCAN single point with a search for lower states in our DFT code, 3 runs (250 to 251 atoms): 163 to 214 s each on 32 vCPUs (AMD EPYC).", "r²SCAN rough single points on the proposed forms in our DFT code, 4 runs (251 atoms): 201 to 491 s each on 16 vCPUs (AMD EPYC, Intel Xeon).", "r²SCAN relaxation in our DFT code (251 atoms): 38 s on one H100.", "relaxations with a learned potential, and not DFT, 4 runs (251 atoms): 9 to 17 s each on one shared H100.", "HSE06 relaxation in our DFT code (250 atoms): 29 s on one H200.", "HSE06 single point with a search for lower states in our DFT code (250 atoms): 55 s on one H200.", "HSE06 relaxation in our DFT code, 4 runs (251 atoms): 413 to 1,006 s each on 32 vCPUs (AMD EPYC, AMD EPYC 9755, Intel Xeon).", "HSE06 relaxation in our DFT code, 3 runs (251 to 501 atoms): 79 to 156 s each on one H100.", "HSE06 single point with a search for lower states in our DFT code, 2 runs (251 atoms): 1,849 to 2,264 s each on 32 vCPUs (Intel Xeon).", "HISS single point with a search for lower states in our DFT code, 2 runs (251 atoms): 1,212 to 1,609 s each on 32 vCPUs (AMD EPYC).", "HISS single point with a search for lower states in our DFT code (250 atoms): 83 s on one H200.", "TASK single point with a search for lower states in our DFT code, 3 runs (250 to 251 atoms): 154 to 238 s each on 32 vCPUs (AMD EPYC).", "HSE06 relaxation in our DFT code (500 atoms): 877 s on 60 vCPUs (Intel Xeon)."]}